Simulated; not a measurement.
{"formula": "C6S4I4", "space_group": "P-1", "property": "effective masses", "method": {"name": "r²SCAN+rVV10 without spin–orbit coupling or phonons, as the bare bands' conductivity masses, averaged over each edge's carriers at 300 K", "program": "The DFT code and BoltzTraP2 26.3.1"}, "notes": ["A carrier's mass is the harmonic mean over directions.", "The distance to the next band is the least at one k-point, among the states within 0.1 eV of the edge.", "Values are capped at 50 mₑ. A heavier mass is only rough, and the interpolation's noise can make it far too light.", "Coordinates of k are in the reciprocal axes of the conventional cell."], "caution": "The crystal's structure or ground state is in some doubt; see the notes after the results.", "values": {"electron_mass_mₑ": 4.1, "electron_masses_by_direction_mₑ": {"at 5° from the normal to the bc plane": 2.7, "at 13° from [01−1]": 3.8, "at 24° from [011]": 11}, "electron_density_of_states_mass_mₑ": 4.2, "effective_density_of_conduction_states_at_300_K_per_cm3": 2.2e+20, "conduction_bottom_at": "near k = (−0.44, 0.27, 0.17)", "distance_to_the_next_conduction_band_eV": 0.07, "hole_mass_mₑ": 3.2, "hole_masses_by_direction_mₑ": {"along a": 1.1, "normal to the ac plane": "over 50", "at 2° from c": "over 50"}, "hole_density_of_states_mass_mₑ": 4.0, "effective_density_of_valence_states_at_300_K_per_cm3": 2e+20, "valence_top_at": "Γ", "distance_to_the_next_valence_band_eV": 0.43}, "structure": {"cell": {"a": 4.126, "b": 11.56, "c": 14.242, "alpha": 95.36, "beta": 92.31, "gamma": 96.37}, "sites": [["C", "2i", 0.01, 0.0413, 0.4693], ["C", "2i", 0.046, 0.7715, 0.6148], ["C", "2i", 0.0774, 0.1541, 0.3216], ["C", "2i", 0.0993, 0.5398, 0.0288], ["C", "2i", 0.4332, 0.6557, 0.1724], ["C", "2i", 0.455, 0.7274, 0.1035], ["S", "2i", 0.1163, 0.8195, 0.504], ["S", "2i", 0.161, 0.0192, 0.3562], ["S", "2i", 0.2156, 0.5177, 0.1456], ["S", "2i", 0.2619, 0.6756, 0.9943], ["I", "2i", 0.1653, 0.6049, 0.6325], ["I", "2i", 0.1788, 0.1845, 0.1841], ["I", "2i", 0.3027, 0.1043, 0.8872], ["I", "2i", 0.3566, 0.3041, 0.6912]], "relaxed_in": "r²SCAN+rVV10", "starting_structure": "a measured one from the Crystallography Open Database"}, "ground_state": {"method": "r²SCAN+rVV10", "program": "dft", "energy_above_hull_meV_per_atom": 459, "magnetic_order": "none"}, "notes_on_the_results": {"notes": ["Holes, whose edge lies at Γ: 1.11 mₑ along a, 54 normal to the ac plane and 270 at 2° from c, with a harmonic mean of 3.25. Their density-of-states mass, with all bands and valleys, is 4.04 mₑ. At the edge's own wavevector, the next band lies 0.52 eV lower. Among the states within 0.1 eV of the edge, that vertical distance falls to about 0.43 eV.", "The remaining notes are on the crystal's structure and ground state.", "In our tests on crystals of molecules, so narrow a gap in r²SCAN+rVV10 was typically 25 to 40% narrower than HSE06's, which may itself be too narrow."], "on_the_method": {"known_error": "We have no test on crystals of molecules or on bands as narrow as its electrons' and holes', whose masses depend strongly on the functional, and whose real carriers often hop as small polarons."}}, "run_times": {"this_property": ["r²SCAN+rVV10 single point with band energies, 6 runs (28 atoms, 16 k-points): from 7 s (bands at 1 k-point) to 71 s (bands at 320 k-points) on 16 vCPUs (AMD EPYC), summing to 3.5 min.", "BoltzTraP2, band interpolation and Boltzmann transport (28 atoms, 6 bands, 570 irreducible k-points): 4 s on 4 vCPUs (Intel Xeon).", "Together these used 57 vCPU-minutes."]}}